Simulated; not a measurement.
{"formula": "Co3Al2Si3O12", "space_group": "Ia-3d", "property": "altermagnetism and spin splitting", "method": {"name": "r²SCAN+U (U = 2.3 eV on Co)", "program": "dft", "known_error": "Its classing of a given order agreed with a second analysis for all 137 antiferromagnets in our tests, so it is as sure as the calculated order and structure."}, "notes": ["The remaining notes are on the crystal's structure and ground state.", "In our tests on oxides, the gap in r²SCAN with a U missed measured ones by 0.5 eV on average, and was about as often too wide as too narrow.", "r²SCAN+U can choose the wrong magnetic order, or give one to a crystal that really has none."], "values": {"is_altermagnet": false, "largest_spin_moment_within_a_sphere_μB": 2.68, "best_other_order_less_best_altermagnet_meV_per_magnetic_atom": -1.3}, "structure": {"cell": {"a": 11.456}, "sites": [["Co", "24c", 0.125, 0, 0.25], ["Al", "16a", 0, 0, 0], ["Si", "24d", 0.375, 0, 0.25], ["O", "96h", 0.0339, 0.0514, 0.6528]], "relaxed_in": "r²SCAN+U (U = 2.3 eV on Co)", "starting_structure": "a measured one from the Crystallography Open Database"}, "ground_state": {"method": "r²SCAN+U", "program": "dft", "energy_above_hull_meV_per_atom": 13, "magnetic_order": "antiferromagnetic"}, "notes_on_the_results": {"notes": ["In the calculated order, spins are parallel out to 3.51 Å, and opposed in all of the Co–Co pairs at 5.36 Å and in all at 5.73 Å. The real crystal's pattern can be another.", "It isn't an altermagnet, since an inversion takes one spin's atoms to the other's, which makes the two spins' bands the same at every k-point. Of the orders that were searched, the best altermagnet lies 1.3 meV per Co higher. That compares the best order of each sort on the structure and k-points of the search's rougher runs, and so leaves out what each gains by relaxing."]}}